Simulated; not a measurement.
{"material": "amorphous SiO₂/largely crystalline HfO₂ with an oxide layer of 50% Ga and 50% Ta", "family": "dipole layers between amorphous silica and largely crystalline hafnia", "design": {"dopant": "Ta", "codopant": "Ga", "share": 50}, "added_cations_1e14_per_cm2": {"Ga": 3.63, "Ta": 3.63}, "method": "Learned potentials made this structure. NEP89 quenched the two films, and PET-MAD relaxed them, and then, with every mass set to 25 u, melted the middle of the stack at 5000 K, held it at 3200 K for 4.5 ps, cooled it to 1400 K in 9 ps and then to 100 K, and relaxed it. r²SCAN at 500 eV (PAW, Γ point, dipole correction) then relaxed it for up to 12 steps, towards 0.12 eV/Å. Atoms tagged 0 stayed where the potentials put them, and those tagged 2 moved as one body. The undoped stacks' and crystalline oxides' values were calculated beforehand in the DFT code, with the same PAW files. A threshold shift is the vacuum step of a blank, which is the same stack with a layer of HfO₂, less this stack's.", "check_against_measurements": "This method missed its check: for six elements, differences between mean shifts were 0.32 V off, where 0.25 was allowed and predicting no change gives 0.44. That supports a large change's direction, and not its size. The other quantities are unchecked. No measured shift was compared for Ga.", "limits": "There is no silicon channel, gate metal or fixed charge, and the layer was put at the interface by hand. The potentials have no explicit long-range electrostatics. PET-MAD's energies favour large dipoles more than r²SCAN's do, so it probably exaggerates differences between layers. The slab's free faces can set its gap. The melt's height is fixed by an assumed volume for each oxide, which the added thickness mostly repeats.", "note": "This is one small glass. Its step scatters from glass to glass by 0.6 to 1.2 V, depending on the layer, so only the mean of many is a prediction. A state's shares are as the DFT code divides it among the atoms, and another division would give other shares.", "zero_of_the_shifts": "The blank only adds HfO₂ to HfO₂, which should shift nothing, yet its vacuum step lies 0.26 ± 0.05 V from that of the stack with no layer, for an unknown cause. So the zero of these shifts is unsure by about that much, and those from the blank were mostly more negative than the measured ones.", "threshold_shift_of_all_cells_V": {"mean": 0.022, "standard_error": 0.058, "cells": 127, "mean_from_the_stack_with_no_layer": 0.29}, "r2SCAN": {"vacuum_step_hafnia_less_silica_eV": -3.199, "slab_gap_eV": 3.087, "highest_filled_state_shares": {"Si": 0.04, "O": 0.95, "Hf": 0.0, "Ta": 0.0, "Ga": 0.01}, "lowest_empty_state_shares": {"Si": 0.0, "O": 0.4, "Hf": 0.58, "Ta": 0.01, "Ga": 0.01}, "threshold_shift_V": 1.404, "largest_force_left_eV_per_angstrom": 0.159, "dopants": {"Ga": {"effective_coordination_number": 3.96, "oxygen_bond_angstrom": 1.855, "share_of_its_oxygens_on_Si": 0.31, "share_of_its_oxygens_on_Hf": 0.44}, "Ta": {"effective_coordination_number": 4.31, "oxygen_bond_angstrom": 1.897, "share_of_its_oxygens_on_Si": 0.12, "share_of_its_oxygens_on_Hf": 0.53}}, "Si_O_Si_bridges": 44, "oxygens_on_one_Si": 8, "O_O_bonds": 0}, "structure_from_the_learned_potentials": {"cell_angstrom": [10.5, 10.5, 29.0], "elements": "Si O O Si O O Si O O O O O O O O O O O Si Si O Si O O O O Si Si O O Si O O Si Si O Si O Si Si O O O O Si Si O O O O O O O Si Si O O O Si Si Si O O Si O O O Si O O O Si O O O O Hf O O O O Hf O O O O Hf O O O O O O Hf O Hf O O Hf O O O O Hf Hf Hf Hf Hf O Hf Hf Hf Hf O Hf Hf Hf O Hf O O O O Hf O Hf O O O O O O O O O O Hf O O Hf O Hf O O Ta O O Ga Ga O O O O Ta O O O O O Ta O Ga O Ta O O O Ga", "tags": "001001101000110110010000100110111011001001111000011011011100100101110101111211211112112222121222212212221121211121221122111221112212122211222112111111111111111111111111", "positions_angstrom": [[9.808, 4.388, 6.029], [6.827, 3.411, 7.823], [9.89, 7.102, 12.059], [0.954, 9.727, 6.477], [6.502, 7.398, 5.481], [4.957, 6.652, 9.875], [2.992, 4.493, 9.2], [2.878, 5.903, 8.385], [8.754, 7.613, 9.775], [0.759, 0.532, 5.491], [5.803, 4.938, 6.033], [9.678, 7.114, 7.485], [6.371, 2.669, 19.4], [3.794, 1.686, 11.508], [9.866, 4.404, 7.644], [3.216, 8.442, 9.223], [4.709, 9.726, 13.954], [4.779, 7.23, 7.318], [6.358, 0.833, 6.465], [7.871, 1.396, 13.055], [8.28, 4.0, 5.635], [10.03, 7.358, 5.921], [0.396, 3.266, 5.536], [7.738, 0.859, 7.363], [6.099, 4.388, 10.291], [0.888, 8.255, 5.795], [6.811, 3.658, 6.227], [10.149, 7.09, 10.485], [2.258, 10.034, 11.187], [4.859, 0.7, 7.181], [10.494, 4.237, 9.116], [3.384, 7.86, 11.834], [6.406, 1.614, 12.385], [3.263, 0.778, 7.615], [5.806, 3.317, 9.109], [3.433, 4.771, 10.752], [3.914, 7.117, 8.661], [10.159, 9.804, 7.499], [5.351, 1.161, 11.197], [6.037, 6.415, 6.676], [4.265, 3.652, 8.642], [9.11, 1.652, 12.05], [5.885, 1.85, 9.804], [1.56, 3.777, 9.049], [4.951, 5.383, 10.914], [0.844, 1.93, 6.342], [7.196, 6.24, 7.835], [6.655, 10.052, 5.484], [10.175, 5.834, 5.355], [1.036, 1.693, 10.89], [10.427, 5.618, 9.924], [2.39, 1.992, 6.904], [2.745, 8.268, 15.175], [2.516, 1.034, 10.703], [7.415, 8.677, 5.878], [0.981, 7.963, 10.316], [9.63, 3.182, 9.974], [3.048, 1.002, 9.178], [9.21, 0.554, 8.01], [8.287, 7.394, 8.253], [9.918, 1.743, 10.645], [6.299, 2.237, 5.62], [8.869, 8.301, 5.234], [2.462, 8.522, 10.688], [10.222, 1.77, 7.541], [7.925, 5.614, 12.995], [8.014, 0.005, 13.838], [6.463, 6.332, 13.303], [7.6, 8.695, 7.52], [9.274, 0.609, 9.639], [2.43, 9.941, 7.145], [9.269, 6.446, 13.355], [0.696, 1.302, 18.04], [7.91, 9.386, 18.993], [6.103, 5.2, 20.092], [6.07, 9.01, 23.755], [7.695, 7.197, 16.176], [2.605, 5.424, 20.158], [2.572, 9.012, 23.757], [2.379, 5.654, 15.595], [1.057, 6.33, 17.539], [9.854, 9.578, 18.148], [4.389, 0.834, 18.134], [4.316, 6.607, 21.753], [9.259, 5.828, 16.392], [9.036, 8.816, 16.505], [4.315, 2.609, 23.329], [9.568, 6.571, 23.714], [0.818, 9.332, 21.944], [2.568, 3.758, 23.766], [9.714, 0.35, 20.056], [6.066, 1.316, 23.7], [0.151, 3.372, 16.116], [2.569, 10.447, 22.224], [0.811, 1.361, 21.744], [6.07, 10.447, 22.227], [4.314, 1.356, 21.743], [6.472, 8.876, 15.997], [9.57, 10.451, 22.23], [9.57, 9.014, 23.762], [9.188, 5.523, 20.062], [4.319, 9.33, 21.938], [7.819, 1.36, 21.748], [4.32, 7.863, 23.334], [0.516, 2.328, 19.796], [7.807, 1.013, 19.5], [0.816, 2.609, 23.334], [4.378, 6.271, 19.562], [6.063, 3.758, 23.757], [0.682, 6.024, 19.486], [7.867, 7.514, 19.729], [7.676, 4.315, 19.058], [7.821, 7.863, 23.334], [5.687, 7.893, 19.722], [6.067, 5.198, 22.233], [2.567, 5.198, 22.239], [4.339, 9.394, 19.207], [3.044, 7.772, 19.086], [0.819, 7.865, 23.339], [9.566, 1.319, 23.704], [10.45, 5.558, 14.085], [8.564, 0.973, 17.596], [6.371, 7.824, 12.739], [9.568, 5.201, 22.24], [7.822, 6.609, 21.752], [2.661, 1.61, 17.439], [7.475, 6.413, 18.142], [5.882, 0.197, 20.119], [7.819, 4.083, 21.947], [7.823, 9.332, 21.941], [4.168, 8.991, 17.194], [2.569, 6.57, 23.71], [8.954, 2.799, 19.596], [2.564, 1.316, 23.695], [0.818, 4.085, 21.952], [6.072, 6.568, 23.704], [2.74, 7.399, 16.977], [2.936, 10.437, 20.132], [4.314, 4.08, 21.942], [7.817, 2.612, 23.334], [9.566, 3.76, 23.766], [4.54, 1.901, 19.828], [2.653, 2.455, 19.475], [0.814, 6.612, 21.756], [1.556, 9.703, 15.323], [2.929, 0.547, 15.69], [7.883, 2.577, 14.277], [4.914, 8.792, 12.3], [9.242, 9.473, 14.648], [5.304, 5.514, 12.489], [9.942, 7.881, 19.272], [0.451, 9.195, 13.932], [0.58, 4.118, 19.027], [6.622, 2.901, 15.625], [10.447, 0.449, 15.612], [6.395, 6.292, 14.95], [4.249, 5.976, 17.516], [3.211, 3.29, 16.912], [7.42, 3.693, 17.106], [0.402, 5.2, 15.89], [5.884, 1.226, 15.91], [3.884, 4.746, 16.125], [8.752, 7.612, 14.377], [5.054, 9.972, 15.698], [5.203, 3.942, 15.148], [1.239, 9.066, 17.131], [5.33, 10.071, 11.08], [9.9, 1.813, 16.662]]}, "structure_after_r2SCAN": {"cell_angstrom": [10.5, 10.5, 29.0], "elements": "Si O O Si O O Si O O O O O O O O O O O Si Si O Si O O O O Si Si O O Si O O Si Si O Si O Si Si O O O O Si Si O O O O O O O Si Si O O O Si Si Si O O Si O O O Si O O O Si O O O O Hf O O O O Hf O O O O Hf O O O O O O Hf O Hf O O Hf O O O O Hf Hf Hf Hf Hf O Hf Hf Hf Hf O Hf Hf Hf O Hf O O O O Hf O Hf O O O O O O O O O O Hf O O Hf O Hf O O Ta O O Ga Ga O O O O Ta O O O O O Ta O Ga O Ta O O O Ga", "tags": "001001101000110110010000100110111011001001111000011011011100100101110101111211211112112222121222212212221121211121221122111221112212122211222112111111111111111111111111", "positions_angstrom": [[9.808, 4.388, 6.029], [6.827, 3.411, 7.823], [9.807, 6.992, 12.057], [0.954, 9.727, 6.477], [6.502, 7.398, 5.481], [4.934, 6.65, 9.884], [2.966, 4.475, 9.158], [2.878, 5.903, 8.385], [8.722, 7.585, 9.787], [0.759, 0.532, 5.491], [5.803, 4.938, 6.033], [9.678, 7.114, 7.485], [5.863, 2.747, 19.25], [3.744, 1.674, 11.486], [9.866, 4.404, 7.644], [3.167, 8.424, 9.211], [4.515, 9.872, 13.701], [4.779, 7.23, 7.318], [6.358, 0.833, 6.465], [7.749, 1.386, 13.01], [8.28, 4.0, 5.635], [10.03, 7.358, 5.921], [0.396, 3.266, 5.536], [7.738, 0.859, 7.363], [6.069, 4.38, 10.294], [0.888, 8.255, 5.795], [6.811, 3.658, 6.227], [10.109, 7.055, 10.486], [2.222, 10.025, 11.175], [4.859, 0.7, 7.181], [10.487, 4.224, 9.106], [3.316, 7.833, 11.799], [6.3, 1.675, 12.35], [3.263, 0.778, 7.615], [5.803, 3.317, 9.096], [3.373, 4.745, 10.716], [3.914, 7.117, 8.661], [10.159, 9.804, 7.499], [5.292, 1.16, 11.143], [6.037, 6.415, 6.676], [4.265, 3.652, 8.642], [9.027, 1.693, 12.063], [5.853, 1.846, 9.77], [1.544, 3.746, 9.016], [4.884, 5.35, 10.875], [0.844, 1.93, 6.342], [7.196, 6.24, 7.835], [6.655, 10.052, 5.484], [10.175, 5.834, 5.355], [0.98, 1.675, 10.926], [10.452, 5.607, 9.914], [2.39, 1.992, 6.904], [2.721, 8.603, 15.098], [2.463, 1.027, 10.69], [7.415, 8.677, 5.878], [0.905, 7.977, 10.35], [9.611, 3.193, 9.985], [3.01, 0.998, 9.176], [9.21, 0.554, 8.01], [8.287, 7.394, 8.253], [9.865, 1.752, 10.658], [6.299, 2.237, 5.62], [8.869, 8.301, 5.234], [2.399, 8.509, 10.665], [10.222, 1.77, 7.541], [7.748, 5.534, 12.903], [7.816, -0.088, 13.631], [6.304, 6.278, 13.231], [7.6, 8.695, 7.52], [9.249, 0.615, 9.646], [2.43, 9.941, 7.145], [9.092, 6.337, 13.297], [0.232, 1.27, 17.905], [7.443, 9.458, 18.798], [5.608, 5.282, 19.943], [5.55, 9.099, 23.594], [7.376, 7.204, 16.072], [2.11, 5.504, 20.003], [2.052, 9.101, 23.595], [2.084, 5.817, 15.489], [0.745, 6.427, 17.436], [9.423, 9.644, 18.019], [3.76, 0.965, 18.024], [3.796, 6.696, 21.591], [8.971, 5.766, 16.39], [8.647, 8.889, 16.352], [3.795, 2.698, 23.167], [9.048, 6.66, 23.552], [0.298, 9.42, 21.782], [2.048, 3.847, 23.605], [9.2, 0.413, 19.904], [5.546, 1.405, 23.538], [0.059, 3.286, 16.093], [2.049, 10.536, 22.062], [0.291, 1.45, 21.582], [5.55, 10.536, 22.065], [3.794, 1.445, 21.582], [6.016, 8.764, 15.778], [9.05, 10.54, 22.068], [9.05, 9.103, 23.6], [8.695, 5.582, 19.93], [3.799, 9.418, 21.776], [7.299, 1.449, 21.586], [3.8, 7.952, 23.172], [0.01, 2.364, 19.608], [7.304, 1.084, 19.289], [0.296, 2.698, 23.172], [3.903, 6.368, 19.415], [5.543, 3.847, 23.595], [0.195, 6.069, 19.319], [7.352, 7.599, 19.575], [7.187, 4.37, 18.913], [7.301, 7.952, 23.173], [5.226, 7.98, 19.631], [5.547, 5.287, 22.071], [2.047, 5.287, 22.078], [3.838, 9.509, 19.128], [2.588, 7.859, 18.954], [0.299, 7.954, 23.177], [9.046, 1.408, 23.543], [10.204, 5.435, 14.1], [8.145, 1.044, 17.4], [6.243, 7.785, 12.719], [9.048, 5.29, 22.078], [7.302, 6.698, 21.59], [2.156, 1.862, 17.214], [7.031, 6.462, 17.998], [5.375, 0.299, 19.958], [7.299, 4.172, 21.785], [7.303, 9.421, 21.78], [3.839, 9.08, 17.18], [2.049, 6.659, 23.548], [8.448, 2.85, 19.45], [2.044, 1.405, 23.533], [0.298, 4.174, 21.79], [5.552, 6.656, 23.543], [2.417, 7.532, 16.836], [2.376, 10.524, 20.013], [3.794, 4.169, 21.78], [7.297, 2.701, 23.172], [9.046, 3.849, 23.604], [3.996, 2.033, 19.66], [2.097, 2.571, 19.343], [0.294, 6.701, 21.594], [1.241, 9.845, 15.159], [2.532, 0.764, 15.538], [7.714, 2.435, 14.36], [4.845, 8.794, 12.179], [8.973, 9.368, 14.48], [5.143, 5.462, 12.462], [9.474, 7.94, 19.107], [0.209, 9.103, 13.826], [0.056, 4.18, 18.797], [6.232, 2.814, 15.506], [10.138, 0.528, 15.356], [6.197, 6.172, 14.871], [3.926, 6.124, 17.374], [2.958, 3.524, 16.945], [6.943, 3.67, 16.992], [0.134, 5.17, 15.91], [5.46, 1.154, 15.838], [3.617, 4.873, 15.955], [8.551, 7.502, 14.319], [4.612, 9.896, 15.491], [4.838, 3.886, 14.998], [0.854, 9.098, 16.883], [5.331, 10.073, 10.989], [9.479, 1.834, 16.413]]}, "run_times": ["melt and quench of 2 cells with the learned potential PET-MAD, 64 runs (168 atoms): 1,980 to 5,431 s each on 4 vCPUs (AMD EPYC, Intel Xeon).", "r²SCAN relaxation, 128 runs (168 atoms): 87 to 1,129 s each on 16 vCPUs (AMD EPYC, Intel Xeon).", "HSE06 single point, 4 runs (168 atoms): 411 to 964 s each on 16 vCPUs (AMD EPYC, Intel Xeon)."]}